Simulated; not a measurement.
{"formula": "DyAl3(BO3)4", "space_group": "R32", "property": "Pockels effect", "method": {"name": "r²SCAN perturbation theory for χ⁽²⁾, the Raman tensors, the Born charges and the vibrations at Γ, in a clamped cell at 0 K and at low optical frequency", "program": "Our DFT code, with our own scripts for combining those by Veithen, Gonze and Ghosez's formula", "known_error": "In our tests on ten bulk crystals with gaps over 1.5 eV in r²SCAN, a main entry was typically 16% from the measured one and 0.6 to 1.3 times it, but three or four times off against films of AlN and GaN, and other entries were rougher."}, "notes": ["r is in Voigt's notation, with x along a and z along c. Symmetry gives the entries that aren't listed, and all change sign in the inverted crystal.", "Each largest value is over all polarisations of the light and directions of the field. The field's sense, which isn't given, is the one that makes r positive, and its parts' signs follow that.", "A field E changes the refractive index n by −n³rE/2.", "The tests that give the known error had no compound of Dy.", "The remaining notes are on the crystal's structure and ground state.", "Dy is calculated as trivalent, with its 4f electrons held in the core, so their moment and levels are left out. Its PAW file is pslibrary's, regenerated with an added f projector that was set by agreement with VASP.", "The gap in r²SCAN is usually too narrow, but the 4f levels that are left out, above all Pr's and Tb's, can really lie inside a wide gap, and make the real one narrower still."], "structure": {"cell": {"a": 9.283, "c": 7.219}, "sites": [["Dy", "3a", 0, 0, 0], ["Al", "9d", 0.5557, 0, 0], ["B", "3b", 0, 0, 0.5], ["B", "9e", 0.4431, 0, 0.5], ["O", "9e", 0.5914, 0, 0.5], ["O", "9e", 0.8512, 0, 0.5], ["O", "18f", 0.0331, 0.2169, 0.1879]], "relaxed_in": "r²SCAN", "starting_structure": "a measured one from the Crystallography Open Database"}, "values": {"largest_r_pm_per_V": 1.4, "largest_n3r_pm_per_V": 7.92, "largest_n3r_over_the_permittivity_along_the_field_pm_per_V": 0.82, "of_the_largest_r": {"light_polarised": "at θ = 85° from z and φ = 30° from x", "field": "along b", "electrons_part_pm_per_V": 0.72, "ions_part_pm_per_V": 0.69, "clamped_permittivity_along_the_field": 9.67, "vibrations_that_give_most": [{"frequency_cm-1": 104, "part_pm_per_V": 0.25, "kinetic_energy": "56% on Dy, 29% on O and 10% on Al"}, {"frequency_cm-1": 400, "part_pm_per_V": 0.1, "kinetic_energy": "61% on O, 25% on Al and 11% on B"}, {"frequency_cm-1": 494, "part_pm_per_V": 0.09, "kinetic_energy": "51% on Al and 45% on O"}]}, "r_pm_per_V": {"r11": -1.39, "r41": -0.12}, "electrons_parts_pm_per_V": {"r11": -0.72, "r41": 0.0}, "ions_parts_pm_per_V": {"r11": -0.67, "r41": -0.12}, "refractive_indices_for_light_polarised": {"across c": 1.78, "along c": 1.707}}, "ground_state": {"method": "r²SCAN", "program": "our DFT code", "energy_above_hull_meV_per_atom": 0, "magnetic_order_without_4f_moments": "none"}, "notes_on_the_results": {"notes": ["The electrons' response keeps r²SCAN's own gap, which is about 6.4 eV on its k-mesh, though a mesh can miss the band edges. The cell is clamped, as above its acoustic resonances, so the part that a piezoelectric strain adds is left out.", "The product n³r is largest for about the same light and field as r.", "The ratio of n³r to the clamped permittivity along the field is largest for about the same light and field as r."]}, "run_times": {"this_property": ["Our DFT code, r²SCAN DFPT Raman tensors and χ⁽²⁾ with their ground state (20 atoms, 3×3×3 k-mesh, 4×4×4 k-mesh for the field's response in a reduced basis): 5.2 min on 16 vCPUs (AMD EPYC).", "Our DFT code, r²SCAN DFPT Γ-point phonons, permittivity and Born charges with their ground state (20 atoms, 4×4×4 k-mesh): 4.3 min on 16 vCPUs (AMD EPYC).", "Together these used 2.5 vCPU-hours."]}}